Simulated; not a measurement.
{"film": "amorphous In–Ga–Zn oxide (In:Ga:Zn = 5:1:6)", "defect": "one added H", "method": "Plane-wave PAW DFT in VASP 6.6.1, with the potentials In_d, Ga_d_GW, Zn, O and H, at 450 eV, in a periodic amorphous cell of about 72 metal atoms, made self-consistent at the one k-point (¼, ¼, ¼). Each run begins with a rough one in PBEsol, which in a charged cell gives a BRMIX warning, as it starts from neutral atoms. Every run is a single point at a structure that r²SCAN relaxed in our DFT code, in a cell that a learned potential had quenched. A defect's structure is a minimum from a search about one site. It needn't be the lowest there, nor its charge the stable one. The cell has one defect for about 100 O, and a uniform background cancels any charge. Its O are matched to the perfect film's by the least movement, which also names any vacant site, and a distance from the defect is from the nearest of that site and its H. r²SCAN and LAK are meta-GGAs, and HSE06 is a screened hybrid. A quadrupole coupling, as NMR sees it, is C_Q = eQV_zz/h, where V_zz is the largest principal value in size of the electric field gradient at the nucleus, with the atoms at rest and no spin. η is that tensor's asymmetry, from 0 to 1, and near 1 the sign of C_Q means little. Q is 2.85783 for ²H, −25.58 for ¹⁷O, 772 for ¹¹⁵In, 107 for ⁷¹Ga and 122 for ⁶⁷Zn, in mb (Pyykkö, Mol. Phys. 116, 1328, 2018), the last good to 8%. The cores are frozen, so their polarisation is left out. The atoms described are any H, any hydroxyl's O, the nearest metal to any H on metal and, where electrons are trapped, the nearby metal or pair of metals whose spheres gain most s electrons in r²SCAN. Beside an H, those must also match the metals that hold the electrons in our DFT code. If that leaves no O or no metal, the most changed one is added, which is that within 4 Å whose 1s level the defect moves most, up or down. In, Ga and Zn count as bonded to O within 2.65, 2.35 and 2.5 Å, and to H within 2.45, 2.2 and 2.25, and H to O within 1.3.", "film's_making": "The film is modelled by 7 cubic, periodic and stoichiometric cells of 162 atoms, with no surface and no hydrogen of their own. A learned potential cooled each from a melt, at 10 K/ps from 1,900 to 700 K, at no pressure. 1 more of this film's cells was dropped for beginning to crystallise. r²SCAN relaxed the cells to zero pressure, though a cube keeps a shear stress of about 1 GPa, and aged them: it put a vacancy (neutral, and +2) or a proton at each O, or a hydride beside each metal atom, relaxed, undid that and relaxed again, and kept any form that was over 0.04 eV lower with no O–O or metal–metal bond. A wider search can still find lower ones. A sputtered or ALD film isn't made so, and its structure may differ.", "known_errors": "Against PySCF's r²SCAN with all electrons in 11 small molecules, the gradients at In, Ga and Zn were on average 10 to 12% too small with the usual potentials, and 2 to 4% with semicore ones, which free the next s and p shells. With either they were about 4% too small at O, and 3% too large at H. In four cells of amorphous InGaZnO₄, semicore potentials raised In's by 10%, Ga's by 9% and Zn's by 4%. No value here is corrected for that. In five defects' cells with the usual potentials, a cutoff of 600 eV or four k-points moved an element's in r²SCAN by under 1% on average. No larger cell was tried, and no second code has repeated a film.", "lab_check": "Against seven measured couplings of Zn, Ga and O in crystalline oxides and hydroxides, r²SCAN's median miss was 20%, which misses our bar of 15%, LAK's 20% and HSE06's 18%. r²SCAN's were 20 to 26% too small at three Ga, 43% at the one Zn, and up to 17% too large at three O. With semicore potentials, which we tried afterwards, its median miss was 18%. We found none at In or H, or in a film.", "series": "Quadrupole couplings: added H atoms in amorphous In–Ga–Zn oxide (In:Ga:Zn = 5:1:6)", "cell": {"name": "cell 7, site 121", "atoms_with_no_defect": "In30 Ga6 Zn36 O90", "side_Å": 12.73, "film's_density_g/cm³": 6.14}, "charge": "+1", "hydrogen_is": "a hydroxyl", "atoms_within_4_Å_of_the_defect_or_described_below,_by_their_numbers_in_this_cell,_xyz_in_Å": "H 162: 0.00 0.00 0.00; O 119: 0.28 0.51 -0.79; O 121: -0.34 -1.35 1.13; Ga 32: 0.74 -2.32 -0.04; In 13: -1.05 1.92 -1.48; Zn 57: 0.47 2.53 1.30; O 141: 2.20 1.66 0.93; O 120: -0.40 1.31 2.58; O 82: 0.82 -2.23 -1.87; In 4: 1.01 -0.47 -2.88; O 136: 2.58 -1.68 0.44; In 9: 0.14 -0.62 3.10; In 1: -2.36 -2.21 0.82; Zn 43: 3.05 -0.07 1.38; In 10: 2.53 2.11 -1.11; O 103: -0.52 0.86 -3.40; O 115: -0.68 3.50 0.08; O 75: -3.16 -0.42 1.59; O 113: -1.05 -3.44 -0.37; O 110: 2.77 0.52 -2.51; O 95: -3.12 -1.07 -1.91; Zn 56: -3.58 1.16 0.60; O 143: -3.13 1.84 -1.20; O 111: 0.98 3.06 -2.10", "nuclei": [{"nucleus": "²H of atom 162", "is": "a hydroxyl's H", "neighbours_(and_how_many_O_each_metal_has)": "nearest O at 0.983 and 1.79 Å; its O has In at 2.06 Å (6 O), In at 2.42 Å (5 O)", "C_Q_MHz": {"r²SCAN": 0.235, "LAK": 0.234, "HSE06": 0.236}, "η": {"r²SCAN": 0.08, "LAK": 0.08, "HSE06": 0.08}}, {"nucleus": "¹⁷O of atom 119", "is": "a hydroxyl's O", "neighbours_(and_how_many_O_each_metal_has)": "In at 2.06 Å (6 O), In at 2.42 Å (5 O); H at 0.983 Å", "from_the_defect_Å": 0.98, "in_the_perfect_film": "Ga at 1.87 Å (4 O), In at 2.13 Å (6 O), In at 2.35 Å (6 O), In at 2.43 Å (5 O)", "moved_from_there_Å": 0.36, "in_the_perfect_film_in_r²SCAN": {"C_Q_MHz": -3.72, "η": 0.69}, "C_Q_MHz": {"r²SCAN": 5.48, "LAK": -5.5, "HSE06": 5.64}, "η": {"r²SCAN": 0.94, "LAK": 0.97, "HSE06": 0.93}}, {"nucleus": "⁶⁷Zn of atom 56", "is": "the most changed metal within 4 Å", "neighbours": "O at 1.92, 1.97, 1.97 and 2.04 Å; nearest metal Zn at 2.67 Å", "from_the_defect_Å": 3.81, "in_the_perfect_film": "O at 1.94, 1.96, 1.99 and 1.99 Å; nearest metal Zn at 2.68 Å", "moved_from_there_Å": 0.13, "in_the_perfect_film_in_r²SCAN": {"C_Q_MHz": 20.5, "η": 0.43}, "C_Q_MHz": {"r²SCAN": 22.4, "LAK": 22.8, "HSE06": 22.8}, "η": {"r²SCAN": 0.7, "LAK": 0.7, "HSE06": 0.75}}], "other_atoms_within_4_Å": {"columns": "the atom (and its neighbours), its distance from the defect in Å, C_Q in MHz in the perfect film in r²SCAN, the same here in r²SCAN, LAK and HSE06, and η here in r²SCAN", "rows": ["O 121 (In2Ga) 1.80 5.66 4.03 3.71 4.25 0.84", "Ga 32 (5 O, was 4 O) 2.43 -16.3 -20.1 -20.4 -20.9 0.56", "In 13 (6 O) 2.65 -199 -266 -262 -279 0.38", "Zn 57 (4 O) 2.88 -11.5 -13.6 -13.9 -14.2 0.74", "O 141 (In2Zn2) 2.91 3.25 3.88 3.64 4.08 0.42", "O 120 (In2Zn) 2.92 6.32 6.15 5.70 6.44 0.40", "O 82 (InGaZn, was In2GaZn) 3.03 2.85 -3.64 -3.40 -3.87 0.79", "In 4 (5 O) 3.09 77 213 212 222 0.56", "O 136 (GaZn3) 3.11 2.57 1.88 1.78 1.93 0.33", "In 9 (5 O) 3.16 -274 302 297 316 0.78", "In 1 (5 O) 3.33 169 177 175 188 0.94", "Zn 43 (4 O) 3.35 -19.6 -18.2 -18.5 -19.2 0.76", "In 10 (5 O, was 6 O) 3.47 219 186 185 195 0.47", "O 103 (In4) 3.55 2.91 3.14 3.00 3.23 0.39", "O 115 (In2Zn2) 3.56 -3.30 -2.80 -2.67 -2.97 0.87", "O 75 (In2Zn) 3.56 4.56 4.69 4.37 4.92 0.55", "O 113 (In2GaZn, was In3Zn) 3.62 3.93 2.53 2.42 2.61 0.85", "O 110 (In3) 3.77 5.05 5.41 4.87 5.79 0.12", "O 95 (InZn2) 3.81 -3.35 -3.14 -2.97 -3.32 0.92", "O 143 (In2Zn2) 3.83 -2.98 2.73 2.58 2.94 0.49", "O 111 (In3Zn) 3.84 -3.29 -3.22 -2.92 -3.44 0.86"]}, "run_times": ["r²SCAN ground state, with core levels and field gradients, in VASP, 2 runs (162 to 163 atoms): 623 to 1,003 s each on 16 vCPUs (Intel Xeon).", "LAK ground state, with core levels and field gradients, in VASP (163 atoms): 705 s on 16 vCPUs (AMD EPYC).", "HSE06 ground state, with core levels and field gradients, in VASP (163 atoms): 3,176 s on 16 vCPUs (AMD EPYC)."]}